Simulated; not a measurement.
{"formula": "BaTbMn2O5", "space_group": "P4/nmm", "property": "altermagnetism and spin splitting", "method": {"name": "r²SCAN+U (U = 1.7 eV on Mn)", "program": "our DFT code", "known_error": "Its classing of a given order agreed with a second analysis for all 137 antiferromagnets in our tests, so it is as sure as the calculated order and structure."}, "notes": ["These values belong to the calculated collinear order, which may well not be the real one, and another order would have others.", "The class leaves out the moments of the 4f electrons that are held in the core, and so holds only while those have no order of their own.", "The remaining notes are on the crystal's structure and ground state.", "Tb is calculated as trivalent, with its 4f electrons held in the core, so their moment and levels are left out. Its PAW file is pslibrary's, regenerated with an added f projector that was set by agreement with VASP.", "r²SCAN+U can choose the wrong magnetic order, or give one to a crystal that really has none."], "caution": "The crystal's structure or ground state is in some doubt; see the notes after the results.", "structure": {"origin_choice": 2, "cell": {"a": 5.571, "c": 7.615}, "sites": [["Ba", "2a", 0.75, 0.25, 0], ["Tb", "2b", 0.75, 0.25, 0.5], ["Mn", "2c", 0.25, 0.25, 0.2602], ["Mn", "2c", 0.25, 0.25, 0.7259], ["O", "2c", 0.25, 0.25, 0.9953], ["O", "8j", 0.0063, 0.0063, 0.685]], "relaxed_in": "r²SCAN+U (U = 1.7 eV on Mn)", "starting_structure": "a calculated one from the Materials Project"}, "values": {"is_altermagnet_without_4f_moments": false, "largest_spin_moment_within_a_sphere_without_4f_moments_μB": 3.87}, "ground_state": {"method": "r²SCAN+U", "program": "our DFT code", "energy_above_hull_meV_per_atom": 0, "magnetic_order_without_4f_moments": "antiferromagnetic", "kind_of_order_is_decided_in_this_method": false}, "notes_on_the_results": {"notes": ["In the calculated order, spins are opposed in all of the Mn1–Mn2 pairs at 3.55 Å and in none at 3.94 Å. An element's sites are numbered as they come in the structure. The real crystal's pattern can be another.", "It isn't an altermagnet, since an inversion takes one spin's atoms to the other's, which makes the two spins' bands the same at every k-point. None of the orders that were searched is one.", "The remaining notes are on the crystal's structure and ground state.", "The Mn ions lie on a symmetry axis and, by a rough count from the net moment, may have their d level partly filled, and no run started from a Jahn–Teller distortion that alternates from ion to ion. So r²SCAN+U could have missed a gap that needs such a distortion, or an order of the orbitals or charges.", "The crystal comes out as a metal with its U, which suits insulators: a U favours moments, and an order of charges or orbitals that would open a gap can be missed."]}}